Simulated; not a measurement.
{"title": "The residual resistivity of TiN (rock salt) with H on sites of N, 5.8 for each 100 of all its sites, which is 12% of its N sites", "composition, at.%": {"Ti": 50.0, "N": 44.2, "H": 5.8}, "the perfect crystal": "TiN (rock salt), Fm-3m (225)", "series": ["The residual resistivity of TiN (rock salt) with H on sites of N", "The residual resistivity of TiN (rock salt) with defects, about 6 for each 100 of all the crystal's sites", "The residual resistivity of nitrides with H on sites of N, about 6 for each 100 of all the crystal's sites"], "method": "The Kubo–Greenwood formula, summed by our own script on the levels and velocities of plane-wave PAW DFT in VASP 6.6.1, in r²SCAN, PBEsol and LDA, all on structures that PBEsol relaxed at 520 eV on 2×2×2 k-points. Each method has one self-consistent run on each cell, on 8 other inequivalent k-points, at 400 eV, with a Gaussian smearing of 0.1 eV and the PBE PAW datasets H, N and Ti_pv. The runs have no spin, and no moments were tried. A periodic cell conducts perfectly by itself, so each one's conductivity, as a mean over directions, was summed with an added scattering rate η of 0.1 to 0.5 eV (a Lorentzian's half width), and fitted to 1/(ρ + aη) + cη. The result is the cells' mean ρ, and the extrapolation is our own. The atoms are at rest, so it leaves out phonons, as well as grain boundaries, surfaces, spin–orbit coupling and localisation beyond the cell.", "structures found by": "Three supercells of different shapes each had 104 Ti and 104 N sites. In each, 12 random N atoms were replaced by H. Each cell was shaken and relaxed on the learned potential PET-MAD, and PBEsol then relaxed its atoms and its cell. The disorder is frozen in, and wasn't annealed. We didn't calculate whether the crystal would hold so much, or would hold it in this form, so a real film may instead have other defects, clusters or a second phase.", "our tests": "We compared about 680 of our results with about 3 defects for each 100 sites, in PBEsol, with the dilute limit by another method and program, which they needn't match exactly. In hosts with ample carriers, about 530 defects with no spin gave a median of 0.99 times that limit, with four fifths between 0.78 and 1.22 times, and all between 0.3 and 2.5. Another 70 weak scatterers, whose limit is under 5 µΩ·cm, gave 0.8 to 2.3 times, and 34 that were run with spin 0.2 to 1.9. In semimetals and other hosts with few carriers, 46 gave 0.1 to 3.3 times. That leaves out the cases that we call unresolved and ten whose guests lay in another place, and no larger amount was compared. The functionals share these errors, so their spread is no bound on them.", "lab check": "This method narrowly passed its lab check on crystals. r²SCAN (or PBEsol, for three with moments) was off by a factor of 1.32 on average, where our limit for passing is 1.35, against the measured residual resistivities of 21 crystals with 2 to 26% of vacancies or solutes. It gave 0.6 to 1.3 times the measured value, but 3.5 times for one nitride whose perfect crystal is unstable. It put in the right order all ten pairs that differ only in amount, and whose measured values differ by over 20%. None had interstitials or exchanged atoms, and none was of NiAl, TiN, Ru, Mo, Rh or Ir.", "results": {"r²SCAN": {"the residual resistivity, in µΩ·cm": 67.7, "the same from each cell alone, µΩ·cm": [73.5, 69.4, 60.1], "the same from η of 0.2 to 0.6 eV, µΩ·cm": 70.0, "the same for the perfect crystal, which should give zero, µΩ·cm": 0.2, "states at the Fermi level, per eV and atom": 0.39, "the perfect crystal's states there": 0.41}, "PBEsol": {"the residual resistivity, in µΩ·cm": 68.4, "the same from each cell alone, µΩ·cm": [73.7, 70.3, 61.2], "the same from η of 0.2 to 0.6 eV, µΩ·cm": 70.6, "the same for the perfect crystal, which should give zero, µΩ·cm": 0.2, "states at the Fermi level, per eV and atom": 0.4, "the perfect crystal's states there": 0.42}, "LDA": {"the residual resistivity, in µΩ·cm": 68.7, "the same from each cell alone, µΩ·cm": [73.8, 70.5, 61.7], "the same from η of 0.2 to 0.6 eV, µΩ·cm": 70.9, "the same for the perfect crystal, which should give zero, µΩ·cm": 0.2, "states at the Fermi level, per eV and atom": 0.4, "the perfect crystal's states there": 0.42}}, "the methods' range, as % of their mean": 1, "the resistivity over the number of defects for each 100 of all the sites, µΩ·cm": {"r²SCAN": 12, "PBEsol": 12, "LDA": 12}, "each element's rough share of the states at the Fermi level within the atoms' spheres, in r²SCAN, %": {"Ti": 91, "N": 9, "H": 0}, "the relaxed cells, in PBEsol": {"density, g/cm³": 5.39, "the perfect crystal's density, g/cm³": 5.51, "swelling over the perfect crystal with as many sites, % by volume (unsure by 0.5 points or more)": -0.3, "the largest principal strain of any cell against the perfect crystal, at equal volumes, % (unsure by up to 2 points)": 0.1, "rms move of the atoms from their sites, Å": 0.04, "shortest and typical distance from an atom of the first element to the nearest of the second, Å": {"H–H": [2.9, 2.99], "H–N": [2.9, 2.93], "H–Ti": [2.01, 2.07], "N–N": [2.94, 2.96], "N–Ti": [2.01, 2.06], "Ti–Ti": [2.83, 2.9]}}, "the first cell": {"vectors, Å": [[6.306, -8.415, 6.304], [-10.507, -6.309, 0.0], [4.207, -6.317, -10.517]], "atoms, Å": [["H", 6.31, -14.73, -2.1], ["H", -6.3, -10.52, -6.37], ["H", 2.06, -6.3, -2.11], ["H", 0.0, -10.45, -0.01], ["H", 4.21, -10.52, 4.2], ["H", -2.06, -6.26, -2.11], ["H", -0.03, -6.35, 0.0], ["H", 0.0, -8.41, 2.1], ["H", 4.21, -6.32, 4.21], ["H", 0.01, -18.94, -4.16], ["H", -4.15, -6.32, 0.0], ["H", -2.1, -14.79, -6.31], ["N", -2.1, -16.84, -4.22], ["N", -2.09, -8.42, -8.42], ["N", 8.41, -12.63, -2.11], ["N", 0.02, -16.84, -2.11], ["N", 2.11, -10.52, -6.32], ["N", 4.21, -8.42, -6.31], ["N", -4.2, -12.63, -6.31], ["N", 0.0, -14.73, -4.22], ["N", 2.12, -12.63, -4.22], ["N", 4.21, -10.52, -4.2], ["N", -4.2, -14.73, -4.22], ["N", 2.11, -14.73, -2.1], ["N", 4.21, -12.63, -2.11], ["N", 6.31, -10.52, -2.1], ["N", -2.1, -14.73, -2.1], ["N", -4.21, -8.42, -6.3], ["N", 4.22, -14.73, -0.02], ["N", 6.3, -12.63, -0.01], ["N", -2.09, -16.83, -0.01], ["N", -2.1, -10.52, -6.32], ["N", 0.0, -8.42, -6.31], ["N", 2.1, -6.31, -6.32], ["N", -2.11, -12.63, -4.22], ["N", 0.0, -10.52, -4.21], ["N", 2.11, -8.41, -4.21], ["N", 4.21, -6.3, -4.2], ["N", -4.21, -10.52, -4.22], ["N", 0.0, -12.63, -2.11], ["N", 2.1, -10.52, -2.1], ["N", 4.2, -8.42, -2.1], ["N", -4.19, -12.62, -2.1], ["N", 0.01, -14.73, -0.01], ["N", 2.1, -12.62, 0.0], ["N", 4.2, -10.52, 0.0], ["N", -4.21, -14.73, 0.0], ["N", -4.2, -6.31, -4.2], ["N", 4.21, -12.63, 2.11], ["N", 6.3, -10.52, 2.1], ["N", -2.11, -14.73, 2.09], ["N", -2.1, -8.42, -4.2], ["N", 0.01, -6.32, -4.19], ["N", 2.11, -4.21, -4.21], ["N", -6.3, -8.42, -4.2], ["N", -2.09, -10.51, -2.1], ["N", 0.0, -8.41, -2.11], ["N", -6.31, -10.52, -2.09], ["N", -2.1, -12.62, -0.01], ["N", 2.08, -8.41, 0.01], ["N", 4.2, -6.31, 0.0], ["N", -4.19, -10.51, 0.0], ["N", 0.0, -12.63, 2.09], ["N", 2.09, -10.51, 2.1], ["N", 4.2, -8.42, 2.11], ["N", -4.2, -12.62, 2.1], ["N", -6.31, -6.31, -2.09], ["N", 2.11, -12.63, 4.2], ["N", -4.21, -14.72, 4.2], ["N", -4.2, -8.4, -2.1], ["N", -0.01, -4.22, -2.11], ["N", -8.41, -8.42, -2.1], ["N", -2.08, -8.41, 0.0], ["N", 2.09, -4.22, 0.0], ["N", -6.29, -8.41, -0.01], ["N", -2.09, -10.51, 2.1], ["N", 2.09, -6.31, 2.1], ["N", -6.3, -10.51, 2.11], ["N", -2.11, -12.62, 4.2], ["N", 0.0, -10.52, 4.19], ["N", 2.11, -8.42, 4.18], ["N", 0.0, -16.84, -6.31], ["N", -6.3, -4.21, 0.0], ["N", 6.31, -16.83, -4.22], ["N", 8.41, -14.73, -4.21], ["N", -2.1, -4.22, -0.01], ["N", -0.01, -2.1, -0.01], ["N", -8.42, -6.31, 0.0], ["N", -4.2, -8.41, 2.1], ["N", -2.1, -6.31, 2.1], ["N", 0.01, -4.21, 2.09], ["N", -4.19, -14.73, -8.4], ["N", 2.12, -14.74, -6.33], ["N", 4.2, -12.62, -6.32], ["N", 6.32, -10.52, -6.32], ["N", 2.1, -16.84, -4.21], ["N", 4.22, -14.74, -4.19], ["N", 6.31, -12.63, -4.21], ["N", -2.11, -12.63, -8.41], ["N", 0.0, -10.54, -8.42], ["N", 2.1, -8.42, -8.41], ["N", 4.22, -6.31, -8.42], ["N", -4.21, -10.52, -8.41], ["N", 0.01, -12.63, -6.3], ["Ti", 6.25, -12.63, -6.33], ["Ti", 2.17, -18.93, -4.21], ["Ti", 4.22, -16.84, -4.21], ["Ti", 6.34, -14.73, -4.3], ["Ti", 8.34, -12.63, -4.16], ["Ti", 0.0, -12.62, -8.34], ["Ti", 2.11, -10.54, -8.45], ["Ti", 4.21, -8.42, -8.42], ["Ti", -2.09, -16.84, -6.31], ["Ti", 0.08, -14.74, -6.32], ["Ti", 2.1, -12.63, -6.34], ["Ti", 4.23, -10.52, -6.31], ["Ti", -0.02, -16.78, -4.23], ["Ti", 2.1, -14.74, -4.2], ["Ti", 4.22, -12.63, -4.22], ["Ti", 6.33, -10.53, -4.23], ["Ti", 0.0, -18.94, -2.11], ["Ti", 2.11, -16.86, -2.11], ["Ti", 4.15, -14.72, -2.11], ["Ti", 6.31, -12.56, -2.12], ["Ti", -4.2, -12.61, -8.41], ["Ti", -2.11, -10.54, -8.43], ["Ti", 0.0, -8.5, -8.42], ["Ti", 2.19, -6.29, -8.43], ["Ti", -4.24, -14.72, -6.31], ["Ti", -2.1, -12.56, -6.32], ["Ti", 0.01, -10.52, -6.31], ["Ti", 2.09, -8.41, -6.32], ["Ti", 4.21, -6.37, -6.3], ["Ti", -2.1, -14.73, -4.14], ["Ti", 0.0, -12.64, -4.2], ["Ti", 2.11, -10.51, -4.19], ["Ti", 4.21, -8.39, -4.2], ["Ti", -2.07, -16.87, -2.12], ["Ti", 0.01, -14.74, -2.12], ["Ti", 2.1, -12.61, -2.1], ["Ti", 4.19, -10.52, -2.11], ["Ti", 0.0, -16.77, 0.0], ["Ti", 2.12, -14.73, 0.01], ["Ti", 4.2, -12.63, 0.01], ["Ti", 6.33, -10.52, 0.02], ["Ti", -4.15, -10.53, -6.31], ["Ti", -2.1, -8.42, -6.31], ["Ti", 0.01, -6.31, -6.24], ["Ti", 2.04, -4.22, -6.31], ["Ti", -4.21, -12.62, -4.22], ["Ti", -2.11, -10.52, -4.2], ["Ti", 0.0, -8.41, -4.19], ["Ti", 2.13, -6.31, -4.28], ["Ti", -4.21, -14.74, -2.13], ["Ti", -2.09, -12.61, -2.11], ["Ti", 0.01, -10.53, -2.17], ["Ti", 2.09, -8.47, -2.09], ["Ti", 4.28, -6.32, -2.12], ["Ti", -2.11, -14.73, -0.01], ["Ti", 0.01, -12.7, -0.02], ["Ti", 2.13, -10.51, 0.0], ["Ti", 4.17, -8.4, 0.0], ["Ti", -2.1, -16.85, 2.09], ["Ti", 0.01, -14.73, 2.11], ["Ti", 2.11, -12.61, 2.12], ["Ti", 4.19, -10.53, 2.05], ["Ti", -6.31, -10.53, -4.12], ["Ti", -4.19, -8.42, -4.2], ["Ti", -2.11, -6.32, -4.28], ["Ti", 0.01, -4.22, -4.18], ["Ti", -4.2, -10.49, -2.13], ["Ti", -2.09, -8.47, -2.08], ["Ti", 0.0, -6.31, -2.17], ["Ti", 2.09, -4.18, -2.11], ["Ti", -4.19, -12.63, 0.02], ["Ti", -2.12, -10.51, 0.0], ["Ti", 0.01, -8.38, -0.08], ["Ti", 2.15, -6.31, 0.05], ["Ti", -4.22, -14.72, 2.13], ["Ti", -2.1, -12.61, 2.09], ["Ti", 0.01, -10.58, 2.14], ["Ti", 2.16, -8.41, 2.1], ["Ti", 4.19, -6.3, 2.05], ["Ti", -2.11, -14.71, 4.2], ["Ti", 0.0, -12.63, 4.2], ["Ti", 2.05, -10.53, 4.2], ["Ti", 4.21, -8.39, 4.22], ["Ti", -6.29, -8.41, -2.11], ["Ti", -4.26, -6.32, -2.16], ["Ti", -2.1, -4.26, -2.09], ["Ti", 0.04, -2.1, -2.12], ["Ti", -6.32, -10.52, 0.0], ["Ti", -4.18, -8.44, 0.0], ["Ti", -2.07, -6.32, 0.06], ["Ti", -0.01, -4.15, -0.03], ["Ti", -4.19, -10.51, 2.13], ["Ti", -2.16, -8.4, 2.06], ["Ti", 0.0, -6.24, 2.15], ["Ti", 2.11, -4.23, 2.1], ["Ti", -4.16, -12.62, 4.12], ["Ti", -2.11, -10.53, 4.2], ["Ti", 0.0, -8.41, 4.28], ["Ti", -8.4, -8.44, 0.02], ["Ti", -6.38, -6.32, 0.03], ["Ti", -4.19, -4.15, -0.02], ["Ti", -2.12, -2.1, 0.06], ["Ti", -0.02, -0.05, -0.03], ["Ti", -6.29, -8.41, 2.03]]}, "run_times": ["relaxations with the learned potential PET-MAD, and not DFT, 4 runs (208 atoms): 26 to 31 s each on 4 vCPUs (AMD EPYC).", "PBEsol relaxation, in VASP, 4 runs (208 atoms): 1,105 to 3,589 s each on 32 vCPUs (AMD EPYC).", "r²SCAN single point with optical matrix elements, in VASP, 6 runs (208 atoms): 1,643 to 2,416 s each on 32 vCPUs (AMD EPYC, Intel Xeon).", "PBEsol single point with optical matrix elements, in VASP, 6 runs (208 atoms): 1,338 to 3,018 s each on 32 vCPUs (AMD EPYC, Intel Xeon).", "LDA single point with optical matrix elements, in VASP, 6 runs (208 atoms): 1,536 to 2,489 s each on 32 vCPUs (AMD EPYC)."]}